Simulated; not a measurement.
{"formula": "In3GaO6", "space_group": "R-3", "property": "point defect", "of": {"defect": "Ga on In's site"}, "method": {"name": "DD-RSH-CAM supercell at one k-point, with the atoms held where r²SCAN left them after a search in PBEsol, and corrected for its size", "program": "VASP 6.6.1, with our DFT code for the band gap and the permittivities, and pydefect 0.10.1 for the correction", "known_error": "This sort of defect wasn't checked systematically, but donors' levels deeper than 0.1 eV were 0.4 eV from measured ones on average, and anion vacancies' 0.2 eV."}, "notes": ["Charges from +4 to −2 were calculated, in a supercell of 80 atoms whose images lie 10.6 Å apart. There, at one mean-value k-point, away from Γ, VASP relaxed 20 defect structures with PBEsol, and then, with r²SCAN, the best at each charge that the defect held. A relaxation stops, often at its first step in the second functional, once it is predicted to gain under 4 meV more in the first or 8 meV in the second, and that gain is counted. One that runs out of steps may have up to 50 meV left. The size correction (after Kumagai and Oba) uses a static permittivity of 10.4 to 11.8 by axis.", "An electron that might trap itself beside it wasn't sought. This Ga has no valence electron left to give once the defect's charge is 0, so at +2 the further holes are on the host's atoms, some of which may have formed a new bond. Only the nearest neighbours are listed, so longer bonds may be left out.", "The remaining notes are on the crystal's structure and ground state.", "The gap of an oxide of Zn, Cd, In or tetravalent Sn in r²SCAN is often half the real one."], "caution": "Some of these results are doubtful; see the notes after them.", "values": {"host_band_gap_eV": 4.09, "stable_charges": [2, 0], "transition_levels": [{"charges": "+2/0", "above_valence_band_eV": 1.7, "below_conduction_band_eV": 2.4}]}, "structure": {"cell": {"a": 8.94, "c": 10.578}, "sites": [["In", "18f", 0.0426, 0.2667, 0.2067], ["Ga", "3a", 0, 0, 0], ["Ga", "3b", 0, 0, 0.5], ["O", "18f", 0.0241, 0.2036, 0.4026], ["O", "18f", 0.0268, 0.185, 0.883]], "relaxed_in": "r²SCAN", "starting_structure": "a calculated one from the Alexandria database"}, "ground_state": {"method": "r²SCAN", "program": "our DFT code", "energy_above_hull_meV_per_atom": 20, "magnetic_order": "none"}, "notes_on_the_results": {"notes": ["VASP then ran DD-RSH-CAM on three of the defect's structures and on the perfect cell, with the atoms held. Those are the states that were stable in r²SCAN or might become so, and the hybrid hasn't tested any other charge. The valence-band top is the perfect cell's highest level, moved by r²SCAN's step from its k-point to the true top, and the gap of 4.1 eV is DD-RSH-CAM's by our DFT code. DD-RSH-CAM's share of exact exchange falls from 100% at short range to 24% at long range, which is the inverse of the crystal's electronic permittivity, and is half way between at 0.3 Å.", "As the Fermi level rises through the gap, the defect's charge goes from +2 to 0. (+2/0) lies 1.70 eV above the valence-band top and 2.40 eV below the conduction-band bottom. It takes more than one electron at once (negative U), and there the charge +1 lies 0.12 eV higher. No negative state was found to be stable in the gap.", "Counting from the valence-band top, the study from r²SCAN's energies, in HSE06's gap of 3.0 eV, has (+2/+1) unsettled at 0.46 eV; (+1/0) at 0.72 eV. That puts (+1/0) 2.28 eV below HSE06's conduction-band bottom. That study's energy at a charge of +1 isn't plain r²SCAN's, whose self-interaction tends to spread a carrier. The trapped hole's energy is taken from its orbital, as calculated in the same structure without that carrier.", "At a charge of 0, it has 6 O at 1.98 to 2.14 Å, where In had 6 O at 2.13 to 2.25 Å. At a charge of +2, it has 5 O at 1.89 to 2.00 Å, where In had 6 O at 2.13 to 2.25 Å (of which 1 O is now 2.65 Å away), and lies 0.5 Å off the site, and one O atom has moved 1.4 Å off its site.", "At a charge of +2, DD-RSH-CAM leaves a force of 1.0 eV/Å, net of any in the perfect cell, on an atom, so that state might gain up to some tenths of an eV by relaxing. With self-interaction taken out, the study in r²SCAN traps a hole 0.72 eV from the valence-band top, at a charge of +1. Methods can differ by half an eV or more on such a carrier, even on one structure.", "In the study in r²SCAN, but for the move of the valence-band top to HSE06's, the last hole at a charge of +2 is bound hardly more deeply, if at all, than one that traps itself in the perfect crystal, which gains 0.37 eV with its self-interaction avoided. So it may belong or pass to the host, and that charge may not be stable. In our tests on nine oxides of Zn, Cd or main-group metals, DD-RSH-CAM's gap was always wider than the measured one, by 0.7 eV on average. So this gap may be too wide, and levels may lie nearer one edge or both than is given."]}, "run_times": {"this_property": ["Our DFT code, r²SCAN DFPT permittivity and Born charges with their ground state (20 atoms, 54 k-points, further k-points of its own for the field's response): 44 s on 16 vCPUs (AMD EPYC).", "Our DFT code, RPA@r²SCAN dielectric matrix at one q-point with its ground state (20 atoms, 4 k-points, 1,018 empty bands, 150 eV screening cutoff): 20 s on 16 vCPUs (AMD EPYC).", "Our DFT code, DD-RSH-CAM single point (20 atoms, 54 k-points): 71 s on 16 vCPUs (AMD EPYC).", "Our DFT code, DD-RSH-CAM's screened stand-in single point with band energies (20 atoms, 54 k-points, bands at 2 k-points): 1.7 min on 16 vCPUs (AMD EPYC).", "Our DFT code, r²SCAN single point (20 atoms, 54 k-points): 14 s on 4 vCPUs (Intel Xeon).", "Our DFT code, HSE06 single point with band energies (20 atoms, 54 k-points, bands at 2 k-points): 84 s on 16 vCPUs (AMD EPYC).", "Our DFT code, r²SCAN single point with band energies (20 atoms, 81 k-points, bands at 4 k-points): 14 s on 4 vCPUs (AMD EPYC).", "Our DFT code, r²SCAN DFPT Γ-point phonons, permittivity and Born charges with their ground state (20 atoms, 54 k-points, further k-points of its own for the field's response): 79 s on 16 vCPUs (AMD EPYC).", "pydefect, finite-size charge corrections, 28 runs: 2 to 4 s each on 4 vCPUs, summing to 71 s.", "Its runs, timed or not, include those on the perfect crystal, and the semilocal search for the defect's structures."]}}